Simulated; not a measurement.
{"formula": "MnPdAl2", "space_group": "P4/mmm", "property": "magnetic moments under pressure", "method": {"name": "r²SCAN, from cells of slightly less and more volume with the shape and atoms relaxed, at 0 K", "program": "dft", "known_error": "In our tests of r²SCAN on three strongly magnetic metals, the net moment's fall with pressure was within 12% of the measured one in two of them, but three times too small in YFe₂, and in 29 crystals whose d ln m/d ln V was 1 or more, another meta-GGA found no magnetic order in half, and typically differed by a factor of two in the rest."}, "notes": ["The remaining notes are on the crystal's structure and ground state.", "r²SCAN can give a metal moments that are too large, or that the real one lacks, and can choose the wrong order."], "caution": "The crystal's structure or ground state is in some doubt; see the notes after the results.", "values": {"log_moment_slope_with_log_volume": 0.84, "hydrostatic_bulk_modulus_GPa": 130}, "structure": {"cell": {"a": 4.176, "c": 3.246}, "sites": [["Mn", "1a", 0, 0, 0], ["Pd", "1c", 0.5, 0.5, 0], ["Al", "2e", 0, 0.5, 0.5]], "relaxed_in": "r²SCAN", "starting_structure": "a calculated one from the Alexandria database"}, "ground_state": {"method": "r²SCAN", "program": "dft", "energy_above_hull_meV_per_atom": 52, "magnetic_order": "ferromagnetic"}, "notes_on_the_results": {"notes": ["With 2% less and more volume (steps of 0.02 in ln V), and the shape and atoms relaxed, in the same magnetic order, the pressure changes by +2.70 and −2.49 GPa, which is a bulk modulus of 130 GPa. Each 1% of volume changes a by 0.29% and c by 0.42%.", "The integral of the spin density's size, which is 0.98 μB per atom, changes by −1.74% when squeezed and by +1.63% when stretched, so d ln m/d ln V is 0.84. The net moment changes by −0.057 and +0.052 μB per formula unit.", "The remaining notes are on the crystal's structure and ground state.", "Another structure of this formula, one built by analogy with a form of MnNiAl₂, in space group P4/mmm too but with its atoms arranged differently, lies 19 meV per atom below the crystal."]}, "run_times": {"this_property": ["r²SCAN relaxation in a fixed cell, 7 runs (4 atoms, 3,630 k-points, spin-polarised, 1 step): 5 to 15 s each on 16 vCPUs, summing to 64 s."]}}